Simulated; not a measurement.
{"formula": "Li2CaSiO4", "space_group": "I-42m", "property": "lattice thermal conductivity", "of": {"temperature_K": 600}, "method": {"name": "the phonons' Boltzmann equation with three-phonon, four-phonon and isotope scattering, and wave-like tunnelling between branches, on forces from r²SCAN", "program": "The DFT code, phono3py 4.13 and FourPhonon 1.3, with our own scripts for the force constants", "known_error": "In our test of r²SCAN near 300 K on 7 crystals with such strongly damped phonons, it was typically a factor of 1.4 from the measured value, and mostly too low."}, "notes": ["The conductivity is a mean over directions, for the perfect lattice as it is at 0 K, whether or not that survives to this temperature.", "The force constants were fitted to the forces in 140 randomly displaced supercells, with Born charges found by perturbation theory with r²SCAN.", "The strongest bonds set the cubic forces' share, which says little of a loosely held atom.", "The carriers' medians are weighted by the heat that each mode carries, and that of the free path needn't be the product of the other two. These medians follow whichever modes still carry the heat, so more scattering can raise them.", "Branches are counted from the lowest at each wavevector.", "The phonons' mesh has 1,134 wavevectors, and a listed mode's share of the heat is that of all its equivalent wavevectors together. The modes nearest Γ also stand for the longer waves that the mesh misses, so their shares, and those of the lowest frequencies, depend on the mesh. The four-phonon rates are sampled at random, so the lifetime and share of a mode that is scattered mostly that way can be far off.", "Tunnelling between branches is in the conductivity, and is left out of the shares of the heat and of the medians.", "Wavevectors q are in the reciprocal axes of the conventional cell.", "The remaining notes are on the crystal's structure and ground state.", "The gap in r²SCAN is typically 20 to 30% too narrow, by our tests."], "caution": "Some of these results are doubtful; see the notes after them.", "structure": {"cell": {"a": 5.029, "c": 6.459}, "sites": [["Li", "4d", 0, 0.5, 0.25], ["Ca", "2a", 0, 0, 0], ["Si", "2b", 0, 0, 0.5], ["O", "8i", 0.1905, 0.1905, 0.3571]], "relaxed_in": "r²SCAN", "starting_structure": "a measured one from the Crystallography Open Database"}, "values": {"conductivity_W_per_m_K": 3.9, "conductivity_by_axis_W_per_m_K": {"a": 4.3, "b": 4.3, "c": 2.9}, "isotopically_pure_conductivity_W_per_m_K": 3.9, "conductivity_in_100_nm_grains_W_per_m_K": 3.5, "conductivity_by_axis_within_one_100_nm_grain_W_per_m_K": {"a": 3.9, "b": 3.9, "c": 2.6}, "frequency_below_which_heat_is_carried_in_100_nm_grains_cm-1": {"50%": 133, "90%": 426}, "percent_of_heat_by_the_lowest_three_branches_in_100_nm_grains": 66, "lattice_thermal_diffusivity_mm2_per_s": 1.1, "isochoric_heat_capacity_MJ_per_m3_K": 3.62, "heat_carriers": {"median_free_path_nm": 8.1, "median_speed_km_per_s": 4.3, "median_lifetime_ps": 1.5, "percent_of_heat_capacity_that_carries_half_the_heat": 1.2}, "frequency_below_which_heat_is_carried_cm-1": {"50%": 118, "90%": 410}, "percent_of_heat_by_frequency_cm-1": {"0 to 100": 40, "100 to 200": 34, "200 to 300": 12, "300 to 400": 4, "400 to 500": 6, "500 to 600": 2, "over 600": 3}, "percent_of_heat_by_branch": {"1": 16, "2": 29, "3": 25, "4": 4, "5": 4, "6": 3, "7 to 24": 18}, "modes_that_carry_the_most_heat": [{"branch": 3, "at": "q = (1/9, 0, 1/7)", "equivalent_wavevectors": 8, "frequency_cm-1": 84, "speed_km_per_s": 8.1, "lifetime_ps": 3.5, "percent_of_heat": 4.0}, {"branch": 2, "at": "q = (1/9, 0, 0)", "equivalent_wavevectors": 4, "frequency_cm-1": 34, "speed_km_per_s": 4.6, "lifetime_ps": 17, "percent_of_heat": 3.6}, {"branch": 3, "at": "q = (1/9, 0, 0)", "equivalent_wavevectors": 4, "frequency_cm-1": 65, "speed_km_per_s": 8.7, "lifetime_ps": 4.6, "percent_of_heat": 3.6}, {"branch": 3, "at": "q = (1/9, 1/9, 1/7)", "equivalent_wavevectors": 8, "frequency_cm-1": 106, "speed_km_per_s": 7.9, "lifetime_ps": 2.1, "percent_of_heat": 2.1}, {"branch": 3, "at": "q = (2/9, 1/9, 1/7)", "equivalent_wavevectors": 16, "frequency_cm-1": 147, "speed_km_per_s": 7.2, "lifetime_ps": 1.5, "percent_of_heat": 2.0}, {"branch": 2, "at": "q = (1/9, 0, 1/7)", "equivalent_wavevectors": 8, "frequency_cm-1": 52, "speed_km_per_s": 4.9, "lifetime_ps": 4.7, "percent_of_heat": 2.0}, {"branch": 2, "at": "q = (1/9, 1/9, 0)", "equivalent_wavevectors": 4, "frequency_cm-1": 57, "speed_km_per_s": 5.4, "lifetime_ps": 7.8, "percent_of_heat": 2.0}, {"branch": 2, "at": "q = (1/9, 1/9, 1/7)", "equivalent_wavevectors": 8, "frequency_cm-1": 66, "speed_km_per_s": 5.1, "lifetime_ps": 4.7, "percent_of_heat": 1.9}], "heat_capacity_weighted_anharmonic_linewidth_percent_of_frequency": 4.1, "cubic_forces_at_classical_thermal_displacements_percent_of_harmonic": 21, "four_phonon_percent_of_heat_carrying_phonons_scattering": 20, "tunnelling_percent_of_conductivity": 17}, "ground_state": {"method": "r²SCAN", "program": "dft", "energy_above_hull_meV_per_atom": 0, "magnetic_order": "none"}, "notes_on_the_results": {"notes": ["The conductivity would be 26% higher without four-phonon scattering, and 1% lower in the relaxation-time approximation.", "Our own correction for the longest sound waves, which phono3py's mesh samples poorly, gives 9% of the conductivity.", "The grains' walls are taken to scatter every phonon. The conductivity in grains includes 0.67 W/(m K) of tunnelling, which was calculated again with the walls' scattering added to the modes' widths. The values by axis within one grain include tunnelling.", "Tunnelling isn't calculated again for the mean values without four-phonon scattering and with one isotope of each element, but is held at 0.67 W/(m K).", "By the fitted force constants, the lowest optical mode at Γ is 193 cm⁻¹, moving the atoms mostly along c, with 69% of its kinetic energy on Ca and 26% on O; and the lowest mode of the waves that double the cell, at the zone-boundary point q = (0, 0, 1), is 110 cm⁻¹, with 56% of its kinetic energy on O and 37% on Ca. A mode can be low because its atoms are heavy, so these shares needn't show which atom is held most loosely.", "At 600 K its phonons are strongly damped. Heat then also shifts their frequencies, which is left out, and can change the value by a third or more.", "A separate calculation of its harmonic spectrum, by frozen waves, found no imaginary mode at its own wavevectors."]}, "run_times": {"this_property": ["Drawing of randomly displaced supercells: 1 s on 4 vCPUs (Intel Xeon).", "r²SCAN single point, 144 runs: from 3 s (24 atoms, 12 k-points) to 28 s (40 atoms, 16 k-points) on 4 vCPUs, summing to 21 min.", "r²SCAN DFPT permittivity and Born charges with their ground state (8 atoms, 5×5×5 k-mesh, further k-points of its own for the field's response): 11 s on 4 vCPUs (Intel Xeon Platinum 8259CL).", "phono3py and FourPhonon, phonon Boltzmann transport with three-phonon scattering and randomly sampled four-phonon processes, after a fit of force constants to given forces (8 atoms, 1,134 three-phonon q-points): 2.3 min on 16 vCPUs (AMD EPYC).", "Together these used 2.0 vCPU-hours."]}}